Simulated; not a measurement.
{"formula": "Mg2Te2O7", "space_group": "Cm", "property": "orbital make-up of the electronic states", "method": {"name": "r²SCAN, with Löwdin's projections of the states", "program": "our DFT code", "known_error": "In our tests on 61 crystals, our DFT code and VASP agreed within 0.05 eV on a centre and 1 point on a share nine times in ten, but another choice of orbitals often changes a share by 10 to 60% of itself, and typically moves a centre by 0.1 eV, or by 0.3 for an early metal's d and 0.7 for a metal's p."}, "notes": ["Our DFT code projects the states on free atoms' orbitals, made orthogonal by Löwdin's method, and our own script averages over energy, so counts and shares are approximate.", "A shell's centre is the mean energy of the middle 80% of its filled states, over all its element's atoms, and its marks are the means around their 10% and 90% points. Its count includes its share of the bonds, so a formally empty shell has one too.", "What a shell has below the lowest energy that is counted, as in the 2s bands of N, O and F, is left out, so its count can be short.", "Energies are from the valence-band top, and states are counted down to −12 eV, or −17 for Te 5s. A shell may have gaps between its marks, so its centre is a mean and needn't be a level. Weight in a distant band can pull a mark far out, and the centre too.", "The shares of the highest filled and the lowest empty state are means over any states that are degenerate with them. Those within 0.3 eV can differ, since a flatter band nearby can outweigh that state.", "The rest of the states lies in shells that aren't named, such as most elements' outer s, or in no orbital, as between the atoms. Most metals' empty p shells aren't projected on, so their neighbours' counts and shares take in part of that weight.", "These states are calculated without spin–orbit coupling, which would split Te 5p.", "The remaining notes are on the crystal's structure and ground state.", "The gap in r²SCAN is typically 20 to 30% too narrow, by our tests."], "structure": {"cell": {"a": 6.773, "b": 8.132, "c": 5.298, "beta": 96.07}, "sites": [["Mg", "4b", 0, 0.1984, 0], ["Te", "2a", 0.2654, 0, 0.567], ["Te", "2a", 0.7218, 0, 0.371], ["O", "2a", 0.0524, 0, 0.3054], ["O", "2a", 0.0801, 0, 0.8094], ["O", "2a", 0.4293, 0, 0.2801], ["O", "4b", 0.2349, 0.3285, 0.1356], ["O", "4b", 0.386, 0.1922, 0.6793]], "relaxed_in": "r²SCAN", "starting_structure": "a calculated one from the Alexandria database"}, "values": {"filled_shells": {"Te 5s": {"electrons_per_atom": 1.0, "centre_eV": -8.33, "lower_mark_eV": -10.0, "upper_mark_eV": -1.2}, "Te 5p": {"electrons_per_atom": 1.6, "centre_eV": -4.38, "lower_mark_eV": -6.0, "upper_mark_eV": -1.5}, "O 2p": {"electrons_per_atom": 5.1, "centre_eV": -2.26, "lower_mark_eV": -5.5, "upper_mark_eV": -0.5}}, "shares_within_0.3_eV_of_the_valence_band_top_percent": {"O 2p": 83, "Te 5p": 7, "Te 5s": 7, "the rest": 2}, "shares_within_0.3_eV_of_the_conduction_band_bottom_percent": {"O 2p": 40, "Te 5s": 30, "Te 5p": 7, "the rest": 22}, "shares_of_the_highest_filled_state_percent": {"O 2p": 77, "Te 5p": 11, "Te 5s": 9, "the rest": 3}, "shares_of_the_lowest_empty_state_percent": {"O 2p": 36, "Te 5s": 30, "Te 5p": 5, "the rest": 29}}, "ground_state": {"method": "r²SCAN", "program": "our DFT code", "energy_above_hull_meV_per_atom": 59, "magnetic_order": "none"}, "run_times": {"this_property": ["Our DFT code, r²SCAN single point with density of states (11 atoms, 5×5×5 k-mesh, 11×11×11 k-mesh for the density of states): 30 s on 16 vCPUs (AMD EPYC)."]}}